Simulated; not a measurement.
{"formula": "CaZr4O9", "space_group": "C2/m", "property": "dielectric response", "method": {"name": "r²SCAN perturbation theory, at 0 K", "program": "dft"}, "notes": ["The indices and the reflectance, at normal incidence, hold well below the gap and above the vibrations, and the polarisability is by Clausius and Mossotti's relation. A single permittivity is a mean over directions, and the single index and the reflectance follow from the mean electronic permittivity. The principal indices are listed lowest first, and the birefringence is their spread.", "Tensors have x along a and y in the plane of a and b, and a Born tensor is that of the atom at its site's listed position, with a row for each direction of the field. An element's sites are numbered in the structure's order.", "The listed frequencies are harmonic, at Γ and transverse, with each degenerate set given once, and a negative one is imaginary. Stability away from Γ wasn't calculated.", "The remaining notes are on the crystal's structure and ground state.", "The gap in r²SCAN is typically 20 to 30% too narrow, by our tests."], "caution": "Some of these results are doubtful; see the notes after them.", "structure": {"cell": {"a": 32.681, "b": 3.473, "c": 6.134, "beta": 92.28}, "sites": [["Ca", "2a", 0, 0, 0], ["Ca", "2d", 0, 0.5, 0.5], ["Zr", "4i", 0.0873, 0, 0.6688], ["Zr", "4i", 0.1919, 0, 0.3962], ["Zr", "4i", 0.2934, 0, 0.1161], ["Zr", "4i", 0.3951, 0, 0.8257], ["O", "4i", 0.0263, 0, 0.6928], ["O", "4i", 0.0727, 0, 0.0606], ["O", "4i", 0.1286, 0, 0.3949], ["O", "4i", 0.182, 0, 0.7578], ["O", "4i", 0.2301, 0, 0.1196], ["O", "4i", 0.2842, 0, 0.4764], ["O", "4i", 0.3314, 0, 0.8397], ["O", "4i", 0.39, 0, 0.1828], ["O", "4i", 0.4318, 0, 0.5612]], "relaxed_in": "r²SCAN", "starting_structure": "a calculated one from the Alexandria database"}, "values": {"static_permittivity": null, "electronic_permittivity": 4.52, "ionic_permittivity": null, "refractive_index": 2.13, "principal_refractive_indices": [2.068, 2.128, 2.182], "birefringence": 0.114, "reflectance_below_the_gap": 0.13, "electronic_polarisability_Å3_per_formula_unit": 22.4, "static_permittivity_tensor": null, "electronic_permittivity_tensor": [[4.35, 0, -0.12], [0, 4.76, 0], [-0.12, 0, 4.45]], "born_charges_e": [{"site": "Ca1", "mean": 2.84, "tensor": [[3.76, 0, -0.83], [0, 1.85, 0], [-0.26, 0, 2.92]]}, {"site": "Ca2", "mean": 2.56, "tensor": [[3.39, 0, 0.51], [0, 2.53, 0], [0.2, 0, 1.77]]}, {"site": "Zr1", "mean": 5.14, "tensor": [[4.66, 0, -0.49], [0, 5.78, 0], [-0.14, 0, 4.99]]}, {"site": "Zr2", "mean": 5.1, "tensor": [[4.59, 0, -0.13], [0, 5.74, 0], [-0.1, 0, 4.97]]}, {"site": "Zr3", "mean": 5.09, "tensor": [[4.51, 0, -0.19], [0, 5.7, 0], [-0.23, 0, 5.06]]}, {"site": "Zr4", "mean": 4.94, "tensor": [[4.28, 0, -0.03], [0, 5.27, 0], [-0.55, 0, 5.28]]}, {"site": "O1", "mean": -2.54, "tensor": [[-3.67, 0, 0.31], [0, -1.87, 0], [0.24, 0, -2.07]]}, {"site": "O2", "mean": -2.5, "tensor": [[-2.03, 0, -0.43], [0, -3.22, 0], [-0.3, 0, -2.24]]}, {"site": "O3", "mean": -2.51, "tensor": [[-3.12, 0, 0.3], [0, -2.17, 0], [0.28, 0, -2.24]]}, {"site": "O4", "mean": -2.54, "tensor": [[-1.46, 0, -0.31], [0, -3.66, 0], [-0.26, 0, -2.51]]}, {"site": "O5", "mean": -2.54, "tensor": [[-3.08, 0, 0.45], [0, -2.05, 0], [0.46, 0, -2.48]]}, {"site": "O6", "mean": -2.56, "tensor": [[-1.48, 0, -0.3], [0, -3.68, 0], [-0.27, 0, -2.53]]}, {"site": "O7", "mean": -2.56, "tensor": [[-3.07, 0, 0.53], [0, -2.08, 0], [0.59, 0, -2.52]]}, {"site": "O8", "mean": -2.64, "tensor": [[-1.4, 0, -0.3], [0, -3.52, 0], [-0.35, 0, -3.01]]}, {"site": "O9", "mean": -2.59, "tensor": [[-2.3, 0, 0.74], [0, -2.44, 0], [0.66, 0, -3.04]]}], "infrared_active_frequencies_cm-1": [-113, 65, 75, 84, 116, 119, 145, 148, 168, 173, 200, 202, 218, 256, 259, 270, 284, 298, 328, 329, 336, 347, 371, 379, 403, 406, 426, 433, 449, 451, 475, 477, 514, 530, 532, 553, 582, 616, 650, 674, 695, 716], "permittivity_that_each_adds": null, "other_optical_frequencies_cm-1": [63, 70, 95, 117, 125, 133, 147, 168, 188, 208, 219, 237, 273, 281, 285, 305, 331, 343, 348, 372, 372, 417, 421, 422, 442, 453, 465, 496, 512, 533, 534, 557, 603, 628, 629, 660, 666, 683, 712], "highest_polar_longitudinal_frequency_cm-1": 739}, "ground_state": {"method": "r²SCAN", "program": "dft", "energy_above_hull_meV_per_atom": 102, "magnetic_order": "none"}, "notes_on_the_results": {"notes": ["The static permittivity is too unsure to count as a result. A vibration at Γ is imaginary, at 113i cm⁻¹, so in r²SCAN the crystal would distort, unless zero-point motion or heat holds it. The ions' response holds only at a minimum. Moving the atoms along the vibration at 113i cm⁻¹ would lower the space group to C2. From the electrons and the real vibrations alone, the static permittivity would be 27.8 along b, and from 16.2 to 24.3 in the plane of a and c, with a mean of 22.8. That leaves out a polar vibration that came out imaginary or at zero, so a real crystal's value may be far higher for a field along that vibration's dipole.", "The lowest optical vibration's kinetic energy is 91% Ca, and the highest one's 82% O and 12% Zr.", "By site, the lowest vibration's kinetic energy is 90% Ca1.", "The structure's symmetry forbids piezoelectricity.", "The remaining notes are on the crystal's structure and ground state.", "Another structure of this formula, one from the Materials Project in space group C2/c, lies 98 meV per atom below the crystal."], "on_the_method": {"known_error": "In our tests against measurements, in r²SCAN, electronic permittivities under 5, in transition metals' compounds, were typically 10% off (4 crystals)."}}, "run_times": {"this_property": ["r²SCAN DFPT Γ-point phonons, permittivity and Born charges with their ground state (28 atoms, 64 k-points, further k-points of its own for the field's response): 8 s on one H100 GPU."]}}